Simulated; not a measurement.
{"formula": "Sr3Al2O6", "space_group": "I4/mmm", "property": "surface energy and band edges", "of": {"face": "(1 0 5)", "termination": "O, with O at 0.29 Å beneath it as cut"}, "method": {"name": "r²SCAN on a slab, with HSE06 for the band edges that are marked so", "program": "dft", "known_error": "In our tests on ten faces, ionisation energies were on average 0.4 eV off in HSE06 and 0.8 in r²SCAN, and up to 1.1 and 1.7 too low (MgO), and seven faces' affinities 0.3 and 0.4 eV off on average, and up to 0.9 and 1.2; the surface energy is untested."}, "notes": ["The band edges are the crystal's own, and leave out the face's states in the gap.", "The cut isn't flat, but goes round some atoms.", "The cut breaks 23.2 Sr–O (2.55 to 2.71 Å) and 7.7 Al–O (1.79 to 1.91 Å) bonds per nm², for the two new faces together.", "The slab is bare and stoichiometric. A learned potential (PET-OMat) chose its cut and starting positions, from which r²SCAN relaxed it, with its middle held. A reconstruction may have been missed.", "The remaining notes are on the crystal's structure and ground state.", "The gap in r²SCAN is typically 20 to 30% too narrow, by our tests."], "caution": "Some of these results are doubtful; see the notes after them.", "values": {"surface_energy_J_per_m2": 1.31, "ionisation_energy_eV": 4.66, "electron_affinity_eV": 2.02, "ionisation_energy_hse06_eV": 5.4, "electron_affinity_hse06_eV": 1.75, "gap_at_face_eV": 1.45, "filled_surface_states_above_valence_top_eV": 0.51, "empty_surface_states_below_conduction_bottom_eV": 0.69, "tensile_surface_stress_averaged_over_directions_N_per_m": 0.7, "outer_atoms_move_out_from_slab_middle_A": {"O": -0.37}}, "structure": {"cell": {"a": 3.75, "c": 20.174}, "sites": [["Sr", "2a", 0, 0, 0], ["Sr", "4e", 0, 0, 0.1826], ["Al", "4e", 0, 0, 0.396], ["O", "4e", 0, 0, 0.307], ["O", "8g", 0, 0.5, 0.0858]], "relaxed_in": "r²SCAN", "starting_structure": "a calculated one from the Alexandria database", "slab": {"atoms": 66, "thickness_A": 16.5, "surface_cell": {"a": 3.75, "b": 13.9, "gamma": 97.8}}}, "ground_state": {"method": "r²SCAN", "program": "dft", "energy_above_hull_meV_per_atom": 43, "magnetic_order": "none"}, "notes_on_the_results": {"notes": ["Relaxing moves O atoms by up to 2.3 Å, so the values are of a face that has rearranged, and may no longer end as it was cut."]}, "run_times": {"this_property": ["The learned potential PET-OMat, first guess at the structure, which DFT may not use (11 atoms): 6 s on 4 vCPUs (Intel Xeon).", "The learned potential PET-OMat, screening and relaxations of candidate slabs, 3 runs (at most 128 atoms): from 48 s (1 face) to 5.3 min (13 faces) on 16 vCPUs (AMD EPYC), summing to 9.2 min.", "r²SCAN relaxation in a fixed cell (22 atoms, 25 k-points, cell with vacuum, 5 steps): 13 s on 4 vCPUs (Intel Xeon 6975P-C).", "r²SCAN single point, 2 runs: 4 s (11 atoms, 108 k-points) and 14 s (22 atoms, 36 k-points, cell with vacuum) on 4 vCPUs.", "r²SCAN relaxation in a fixed cell, 5 runs (cell with vacuum): from 9 s (33 atoms, 25 k-points, 2 steps) to 36 s (66 atoms, 10 k-points, 6 steps) on 16 vCPUs (AMD EPYC), summing to 1.8 min.", "r²SCAN single point, 7 runs: from 9 s (22 atoms, 16 k-points, cell with vacuum) to 32 s (33 atoms, 12 k-points, cell with vacuum) on 4 vCPUs (AMD EPYC), summing to 2.4 min.", "r²SCAN single point, 3 runs (12 k-points, cell with vacuum): from 20 s (55 atoms) to 27 s (66 atoms) on 16 vCPUs (AMD EPYC), summing to 67 s.", "r²SCAN single point with band energies, 3 runs (cell with vacuum): from 16 s (33 atoms, 36 k-points, bands at 23 k-points) to 62 s (66 atoms, 12 k-points, bands at 24 k-points) on 16 vCPUs (AMD EPYC), summing to 1.9 min.", "r²SCAN single point with band energies, 2 runs (11 atoms, bands at 1 k-point): 5 s (72 k-points) and 5 s (49 k-points) on 4 vCPUs (AMD EPYC).", "HSE06 single point with band energies (11 atoms, 72 k-points, bands at 1 k-point): 9 s on 16 vCPUs (AMD EPYC).", "HSE06 single point, 3 runs (cell with vacuum): from 18 s (22 atoms, 16 k-points) to 49 s (44 atoms, 4 k-points) on 16 vCPUs (AMD EPYC), summing to 1.8 min.", "Together these used 4.5 vCPU-hours.", "These runs were for 3 cuts of its faces together."]}}